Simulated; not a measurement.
{"formula": "Na6Pb3P4S16", "space_group": "R3m", "property": "surface energy and band edges", "of": {"face": "(1 0 -1 1)", "terminations": ["S, with P at 0.25 Å beneath it as cut", "2 Na, with 2 Pb at 0.93 Å beneath it as cut"]}, "method": {"name": "r²SCAN on a slab", "program": "dft"}, "notes": ["The cut breaks 8.6 Na–S (2.81 to 3.10 Å), 1.7 Pb–S (3.24 Å) and 0.9 P–S (2.05 Å) bonds per nm², for the two new faces together.", "The slab's two sides differ, so its energy and stress are their means, and any pair of numbers is in the order of the terminations.", "The slab is bare and stoichiometric. A learned potential (PET-OMat) chose its cut.", "The values leave out spin–orbit coupling.", "The remaining notes are on the crystal's structure and ground state.", "The gap in r²SCAN is typically 20 to 30% too narrow, by our tests.", "With spin–orbit coupling a gap in r²SCAN is usually too narrow, so it needn't be nearer the real one than the gap without."], "caution": "Some of these results are doubtful; see the notes after them.", "structure": {"cell": {"a": 19.495, "c": 6.202}, "sites": [["Na", "18c", 0.0207, 0.2365, 0], ["Pb", "9b", 0.2448, 0.7552, 0.1314], ["P", "3a", 0, 0, 0.7834], ["P", "9b", 0.1581, 0.8419, 0.4397], ["S", "3a", 0, 0, 0.4536], ["S", "9b", 0.0991, 0.9009, 0.3648], ["S", "9b", 0.169, 0.831, 0.7642], ["S", "9b", 0.2755, 0.7245, 0.5563], ["S", "18c", 0.0973, 0.3661, 0.3007]], "relaxed_in": "r²SCAN", "starting_structure": "a measured one from the Crystallography Open Database", "slab": {"atoms": 87, "thickness_A": 17.5, "surface_cell": {"a": 11.44, "b": 11.44, "gamma": 116.8}}}, "values": {"mean_surface_energy_J_per_m2": null, "ionisation_energy_eV": null, "electron_affinity_eV": null}, "ground_state": {"method": "r²SCAN", "program": "dft", "energy_above_hull_meV_per_atom": 0, "magnetic_order": "none"}, "notes_on_the_results": {"notes": ["As cut, the slab has an electric field inside, from a polar cut or from charge that passes between its sides, and it wasn't relaxed. Another termination of this face needn't have one. Such a field tilts a slab's levels, and makes its energy depend on its thickness. So its figures are unreliable, and none is given as a value."], "on_the_method": {"known_error": "None applies, since it gives no value."}}, "run_times": {"this_property": ["The learned potential PET-OMat, first guess at the structure, which DFT may not use (29 atoms): 10 s on 4 vCPUs (AMD EPYC).", "The learned potential PET-OMat, screening and relaxations of candidate slabs, 6 runs (at most 128 atoms): from 92 s (1 face) to 9.7 min (12 faces) on 16 vCPUs, summing to 25 min.", "r²SCAN single point, 25 runs: from 18 s (58 atoms, 12 k-points) to 13 min (174 atoms, 25 k-points, cell with vacuum) on 16 vCPUs (AMD EPYC), summing to 66 min.", "r²SCAN single point, 5 runs (29 atoms): from 27 s (20 k-points) to 59 s (40 k-points) on 4 vCPUs (AMD EPYC), summing to 3.1 min.", "r²SCAN relaxation in a fixed cell (87 atoms, 4 k-points, cell with vacuum, 14 steps): 3.1 min on 16 vCPUs (AMD EPYC).", "r²SCAN single point with band energies (29 atoms, 16 k-points, bands at 1 k-point): 18 s on 4 vCPUs (AMD EPYC).", "HSE06 single point with band energies (29 atoms, 16 k-points, bands at 1 k-point): 49 s on 32 vCPUs (AMD EPYC).", "Together these used 26 vCPU-hours.", "These runs were for 10 cuts of its faces together."]}}